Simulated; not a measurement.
{"formula": "K3AcNb2O8", "space_group": "P-3m1", "property": "Bader charges", "method": {"name": "r²SCAN, with Bader's analysis of the density", "program": "our DFT code", "known_error": "In our tests on over 100 crystals, our DFT code's and VASP's mean charges of an element differed by 0.01 e in the median, and by about 0.3 e at most, in perchlorates, where our DFT code's match a calculation with all the electrons."}, "notes": ["Sites are numbered by element in the order of the structure's list, and are given only where an element's atoms differ by 0.05 e or more.", "A Bader charge is not an oxidation state: in a salt it's usually smaller, and in an alloy it also counts how the atoms share the space.", "Our own script averages the atoms' charges, and gives any maximum of the density on a bond between two like atoms of a non-metal or metalloid to those atoms.", "The values leave out spin–orbit coupling.", "The remaining notes are on the crystal's structure and ground state.", "In a wide-gap oxide of Ti, V, Nb, Ta, Mo or W, the gap in r²SCAN is typically 0 to 15% below the measured edge of absorption, by our tests."], "structure": {"cell": {"a": 6.358, "c": 7.822}, "sites": [["K", "1a", 0, 0, 0], ["K", "2d", "1/3", "2/3", 0.3299], ["Ac", "1b", 0, 0, 0.5], ["Nb", "2d", "1/3", "2/3", 0.7861], ["O", "2d", "1/3", "2/3", 0.0152], ["O", "6i", 0.1759, 0.8241, 0.6961]], "relaxed_in": "r²SCAN", "starting_structure": "a calculated one from the Alexandria database"}, "values": {"mean_charges_e": {"K": 0.87, "Ac": 2.33, "Nb": 2.66, "O": -1.28}, "charges_of_unlike_sites_e": {"O1": -1.19, "O2": -1.31}, "mean_basin_volumes_Å3": {"K": 21.4, "Ac": 22.1, "Nb": 11.9, "O": 20.5}}, "ground_state": {"method": "r²SCAN", "program": "our DFT code", "energy_above_hull_meV_per_atom": 62, "magnetic_order": "none"}, "run_times": {"this_property": ["Our DFT code, r²SCAN single point with Bader charges (14 atoms, 144 k-points): 37 s on 4 vCPUs (Intel Xeon)."]}}